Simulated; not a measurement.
{"formula": "Fe6IrPt", "space_group": "P4/mmm", "property": "orbital make-up of the electronic states", "method": {"name": "r²SCAN, with Löwdin's projections of the states", "program": "our DFT code", "known_error": "In our tests on 61 crystals, our DFT code and VASP agreed within 0.05 eV on a centre and 1 point on a share nine times in ten, but another choice of orbitals often changes a share by 10 to 60% of itself, and typically moves a centre by 0.1 eV, or by 0.3 for an early metal's d and 0.7 for a metal's p."}, "notes": ["Our DFT code projects the states on free atoms' orbitals, made orthogonal by Löwdin's method, and our own script averages over energy, so counts and shares are approximate.", "A shell's centre is the mean energy of the middle 80% of its filled states, over all its element's atoms, and its marks are the means around their 10% and 90% points. Its count includes its share of the bonds, so a formally empty shell has one too.", "Energies are from the Fermi level, and states are counted down to −12 eV. A shell may have gaps between its marks, so its centre is a mean and needn't be a level. Weight in a distant band can pull a mark far out, and the centre too.", "Densities of states are of both spins, and are converged to about 5%, except beside narrow peaks and in dips. Those at the Fermi level are averaged over about 0.1 eV, so beside a steep edge they take in its tail.", "The rest of the states lies in shells that aren't named, such as most elements' outer s, or in no orbital, as between the atoms. Most metals' empty p shells aren't projected on, so their neighbours' counts and shares take in part of that weight.", "These states are calculated without spin–orbit coupling, which would split Ir 5d and Pt 5d.", "The remaining notes are on the crystal's structure and ground state.", "r²SCAN puts the magnetic metals Cr, Fe and Co too low in energy beside many of their compounds, so one that has been made can seem unstable, most of all where that element is among its competing phases.", "The magnetic orders were compared without spin–orbit coupling, which is strong on Ir, and can change which is lowest.", "r²SCAN can give a metal moments that are too large, or that the real one lacks, and can choose the wrong order."], "structure": {"cell": {"a": 5.902, "c": 2.958}, "sites": [["Fe", "2e", 0, 0.5, 0.5], ["Fe", "4j", 0.2481, 0.2481, 0], ["Ir", "1b", 0, 0, 0.5], ["Pt", "1d", 0.5, 0.5, 0.5]], "relaxed_in": "r²SCAN", "starting_structure": "a calculated one from the Alexandria database"}, "values": {"filled_shells": {"Fe 3d": {"electrons_per_atom": 6.7, "centre_eV": -2.98, "lower_mark_eV": -5.3, "upper_mark_eV": -1.0}, "Ir 5d": {"electrons_per_atom": 8.1, "centre_eV": -3.61, "lower_mark_eV": -5.8, "upper_mark_eV": -1.3}, "Pt 5d": {"electrons_per_atom": 9.0, "centre_eV": -4.5, "lower_mark_eV": -6.3, "upper_mark_eV": -2.1}}, "states_at_the_fermi_level_per_eV_per_atom": 0.52, "mean_states_per_eV_per_atom_in_ranges_from_the_fermi_level": {"−1.5 to 0 eV": 0.87, "−0.3 to 0 eV": 0.43, "0 to 0.3 eV": 0.51, "0 to 1.5 eV": 0.8}, "shares_at_the_fermi_level_percent": {"Fe 3d": 69, "Pt 5d": 9, "Ir 5d": 6, "the rest": 16}, "states_at_the_fermi_level_per_eV_per_atom_of_its_element": {"Fe 3d": 0.48, "Ir 5d": 0.25, "Pt 5d": 0.38}}, "ground_state": {"method": "r²SCAN", "program": "our DFT code", "energy_above_hull_meV_per_atom": 19, "magnetic_order": "ferromagnetic"}, "notes_on_the_results": {"notes": ["Within 1.5 eV of the Fermi level the density of states, per eV and atom and averaged over about 0.1 eV, is highest (1.35) at the lower end of that range. Within 1.5 eV of the Fermi level it is lowest (0.34) at −0.30 eV."]}, "run_times": {"this_property": ["Our DFT code, r²SCAN single point with density of states (8 atoms, 432 k-points, 2,662-point k-mesh for the density of states, spin-polarised): 38 s on 16 vCPUs (AMD EPYC)."]}}